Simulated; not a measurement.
{"formula": "Ru2PtAl3", "space_group": "Cmmm", "property": "relaxed structure and formation energy", "method": {"name": "r²SCAN", "program": "our DFT code", "known_error": "On alloys and other crystals with few anions or none in our tests, it missed measured formation enthalpies by 0.05 eV per atom and volumes by 1.5% on average. Its competing phases and elements may have used any of our builds. Put on one zero, their energies agreed within 0.13 meV per atom in nine of ten, but about one magnetic run in fifty ended in another state."}, "notes": ["A learned potential took the relaxation's first steps, and DFT finished it. No distortion of lower symmetry was looked for, except any that an order of spins or orbitals brings, so the crystal may be unstable against one.", "The values with spin–orbit coupling rest on a further run, with no atom moved. All the others leave it out. In our tests on six compounds, our DFT code and VASP differed by 0.01 eV per atom on average in the coupling's effect on the formation energy.", "The hull is built from a list of measured and predicted phases of these elements, in the same method. Most of those were relaxed by a learned potential and then loosely by DFT, which in a few left the potential's cell as it was.", "In our tests the cohesive energies of 22 transition metals missed by 0.4 eV per atom on average, and a compound carries its elements' errors in proportion.", "The states at the Fermi level are averaged over about 0.1 eV.", "A label such as Al1 counts that element's sites, in the structure's order.", "The formation energy is relative to hcp Ru, fcc Pt and fcc Al.", "Our list of phases has no other structure of this formula, so none was compared."], "structure": {"cell": {"a": 4.188, "b": 12.599, "c": 3.064}, "sites": [["Ru", "4i", 0, 0.3374, 0], ["Pt", "2a", 0, 0, 0], ["Al", "2c", 0.5, 0, 0.5], ["Al", "4j", 0, 0.1733, 0.5]], "relaxed_in": "r²SCAN", "before_relaxation": {"source": "a guess, made by putting other elements into another crystal's structure, and relaxing or resizing it with learned potentials", "space_group": "Cmmm", "cell": {"a": 4.202, "b": 12.631, "c": 3.048}, "sites": [["Ru", "4i", 0, 0.3373, 0], ["Pt", "2a", 0, 0, 0], ["Al", "2c", 0.5, 0, 0.5], ["Al", "4j", 0, 0.173, 0.5]]}}, "values": {"formation_energy_eV_per_atom": -0.948, "energy_above_hull_meV_per_atom": 0, "cohesive_energy_eV_per_atom": 5.79, "band_gap_eV": 0.0, "states_at_fermi_level_per_eV_per_atom": 0.2, "unenhanced_sommerfeld_coefficient_mJ_per_K2_per_mol_of_atoms": 0.47, "density_g_per_cm3": 9.82, "volume_Å3_per_atom": 13.47, "magnetic_order": "none", "formation_energy_with_spin_orbit_eV_per_atom": -0.936, "band_gap_with_spin_orbit_eV": 0.0, "states_at_fermi_level_with_spin_orbit_per_eV_per_atom": 0.2, "dimensions_of_bonding": 3, "is_polar": false, "nearest_neighbours_Å": {"Ru–Al": 2.56, "Pt–Al": 2.59}, "neighbours": {"Ru": "8 Al (2 at 2.56, 2 at 2.57 and 4 at 2.60 Å), 2 Pt at 2.93 Å and 4 Ru (2 at 3.04 and 2 at 3.06 Å)", "Pt": "8 Al (4 at 2.59 and 4 at 2.67 Å), 4 Ru at 2.93 Å and 2 Pt at 3.06 Å", "Al1": "4 Ru at 2.56 Å, 4 Pt at 2.59 Å and 6 Al (4 at 3.03 and 2 at 3.06 Å)", "Al2": "6 Ru (2 at 2.57 and 4 at 2.60 Å), 2 Pt at 2.67 Å and 6 Al (2 at 2.85, 2 at 3.03 and 2 at 3.06 Å)"}, "lowest_mixture_of_other_formulas": [{"formula": "Ru3PtAl4", "space_group": "R-3m", "share_of_atoms": 0.667, "formation_energy_eV_per_atom": -0.906, "structure_is_by_analogy": true}, {"formula": "RuPtAl2", "space_group": "P4/mmm", "share_of_atoms": 0.333, "formation_energy_eV_per_atom": -1.01, "structure_is_from": "OQMD"}], "energy_above_that_mixture_meV_per_atom": -7}, "notes_on_the_results": {"notes": ["The relaxed crystal is itself among the listed phases, one built by analogy with a form of LiRu₂Al₃.", "No lower state came from starting with parallel spins."]}, "run_times": {"relaxation_and_ground_state": ["The learned potential PET-MAD, first guess at the structure, which DFT may not use (6 atoms): 10 s on 4 vCPUs (AMD EPYC).", "Our DFT code, r²SCAN single point, 5 runs (6 atoms): from 7 s (384 k-points, light settings) to 11 s (1,080 k-points) on 4 vCPUs (AMD EPYC), summing to 48 s.", "Our DFT code, r²SCAN relaxation (6 atoms, 432 k-points, 5 steps): 14 s on 4 vCPUs (AMD EPYC).", "Our DFT code, r²SCAN single point with band energies (6 atoms, 560 k-points, bands at 415 k-points): 7 s on 16 vCPUs (AMD EPYC).", "Our DFT code, r²SCAN single point with density of states (6 atoms, 256 k-points, 2,048-point k-mesh for the density of states): 13 s on 4 vCPUs (AMD EPYC).", "Our DFT code, r²SCAN+SOC single point with density of states (6 atoms, 256 k-points, 2,048-point k-mesh for the density of states): 18 s on 16 vCPUs (AMD EPYC).", "Together these used 12 vCPU-minutes."]}}